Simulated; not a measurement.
{"formula": "SiS2", "space_group": "P-3m1", "property": "band gap under pressure", "method": {"name": "r²SCAN+rVV10, from cells of slightly less and more volume with the shape and atoms relaxed, at 0 K", "program": "dft", "known_error": "In our tests of r²SCAN on nine mostly stiff crystals without moments, the gap's dE/d ln V was on average 1.0 eV from the measured one and its dE/dP 7 meV per GPa, though a soft crystal's error per GPa can be many times that."}, "notes": ["Its molecules, chains or layers are only weakly bound to one another, so the modulus, and any slope per GPa, is rough.", "The remaining notes are on the crystal's structure and ground state.", "The gap in r²SCAN+rVV10 is typically 20 to 30% too narrow, by our tests."], "caution": "Some of these results are doubtful; see the notes after them.", "values": {"gap_slope_with_pressure_meV_per_GPa": -9.9, "gap_slope_with_log_volume_eV": 0.28, "least_direct_gap_slope_with_log_volume_eV": -0.04, "hydrostatic_bulk_modulus_GPa": 28.0}, "structure": {"cell": {"a": 3.281, "c": 5.894}, "sites": [["Si", "1a", 0, 0, 0], ["S", "2d", "1/3", "2/3", 0.2229]], "relaxed_in": "r²SCAN+rVV10", "starting_structure": "a calculated one from the Open Quantum Materials Database"}, "ground_state": {"method": "r²SCAN+rVV10", "program": "dft", "energy_above_hull_meV_per_atom": 98, "band_gap_eV": 1.7, "magnetic_order": "none"}, "notes_on_the_results": {"notes": ["With 2% less and more volume (steps of 0.02 in ln V), and the shape and atoms relaxed, the pressure changes by +0.64 and −0.49 GPa, which is a bulk modulus of 28.0 GPa. Each 1% of volume changes a by 0.08% and c by 0.84%.", "The r²SCAN+rVV10 gap changes by −5 meV when squeezed and by +7 meV when stretched, so dE/d ln V is 0.28 eV and dE/dP is −9.9 meV per GPa.", "The least direct gap changes by +1 meV when squeezed and by 0 meV when stretched, so its dE/d ln V is −0.04 eV and its dE/dP is 1.5 meV per GPa.", "A slope of under 1 eV in the volume is within the method's error, so even its sign is unsure.", "The remaining notes are on the crystal's structure and ground state.", "The crystal lies 98 meV per atom above another structure of this formula, one from the Materials Project in space group P2_1/c.", "Another structure of this formula, a measured one (COD 1010272) in space group Ibam, whose strongest bonds, judged by their lengths, form chains, lies 91 meV per atom below the crystal."]}, "run_times": {"this_property": ["r²SCAN+rVV10 relaxation in a fixed cell, 5 runs (3 atoms, 847 k-points): from 4 s (1 step) to 9 s (3 steps) on 4 vCPUs (AMD EPYC), summing to 33 s.", "r²SCAN+rVV10 single point with band energies, 3 runs (3 atoms, 196 k-points, bands at 72 k-points): 5 s each on 4 vCPUs (AMD EPYC), summing to 15 s.", "Together these used 3.2 vCPU-minutes."]}}